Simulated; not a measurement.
{"formula": "Ba2Mg4AlGe3", "space_group": "P-4m2", "property": "optical response and colour of a metal", "method": {"name": "r²SCAN", "program": "dft", "known_error": "In our tests on 21 metals, its reflectance near 633 nm missed the measured one by 4 percentage points in the median, but by 19 to 28 in copper, TiN and AuAl₂, and in an earlier test by 38 in VN."}, "notes": ["The spectrum is that of independent particles, without local fields or spin–orbit coupling. The free electrons' damping isn't calculated, but taken as 0.1 eV. The transitions between bands are smeared by 0.1 eV, and their lifetimes, which would smooth peaks and dips, are left out.", "A reflectance is a flat surface's at normal incidence, and the colour is that of its mirror reflection in daylight. They and ε are means over polarisations. The film is free-standing and has that mean ε, and the sunlight is AM1.5G. The sphere is far smaller than the wavelength, and a value for a range is a mean over photon energy. The dip is the lowest clear local minimum from 390 to 750 nm, and its place is only rough.", "The lowest plasmon is taken as the first energy at which ε₁ rises through zero with an ε₂ under 2, or under 5 if that zero is sharp. The strongest peak of energy loss can lie far higher. Over 8 eV ε₁ often grazes zero, so the plasmon can be many eV wide, and another zero could have counted. Its energy hasn't been tested against measurement."], "values": {"unscreened_plasma_energy_of_free_electrons_eV": 3.57, "least_unscreened_plasma_energy_over_polarisations_eV": 0.84, "polarisation_of_plasmon_and_onset": "across c", "lowest_plasmon_eV": 11.75, "interband_onset_eV": null, "reflectance_percent": {"450 nm": 49, "550 nm": 43, "633 nm": 38, "650 nm": 38}, "permittivity_at_633_nm": {"ε1": 9.0, "ε2": 12}, "dip_in_reflectance": {"wavelength_nm": 630, "reflectance_percent": 38}, "interband_ε2": {"0.5 eV": 14, "0.75 eV": 9.2, "1 eV": 12, "1.25 eV": 13, "1.5 eV": 10, "2 eV": 12, "3 eV": 17, "5 eV": 5.3}, "colour_CIELAB": {"L*": 71, "a*": -3, "b*": -7, "C*": 7}, "sunlight_absorbed_by_an_opaque_piece_percent": 52, "daylight_through_a_10_nm_film_percent": 28, "width_of_hyperbolic_range_eV": 0.15, "absorption_of_a_small_sphere_in_water_um2_per_um3": {"400 to 700 nm": 12, "700 to 1350 nm": 8.1}, "mean_interband_ε2_from_800_to_2500_nm": 11}, "structure": {"cell": {"a": 4.64, "c": 11.673}, "sites": [["Ba", "2g", 0, 0.5, 0.2465], ["Mg", "1a", 0, 0, 0], ["Mg", "1b", 0.5, 0.5, 0], ["Mg", "2g", 0, 0.5, 0.6367], ["Al", "1c", 0.5, 0.5, 0.5], ["Ge", "1d", 0, 0, 0.5], ["Ge", "2g", 0, 0.5, 0.8679]], "relaxed_in": "r²SCAN", "starting_structure": "a calculated one from the Alexandria database"}, "ground_state": {"method": "r²SCAN", "program": "dft", "energy_above_hull_meV_per_atom": 63, "magnetic_order": "none"}, "notes_on_the_results": {"notes": ["The free electrons' plasma energy is 3.57 eV (4.3 across c and 0.8 along c). The plasmon is given for light polarised across c, where the crystal conducts best. That polarisation's ε₁ first rises through zero at 1.56 eV, but with an ε₂ of 9.8 that is too damped to count as a plasmon. The lowest zero that is sharp, or has little loss, is the plasmon at 11.75 eV.", "Up to 8 eV, the mean ε₂ of the transitions between bands has a local peak of 18 at 2.6 eV. For light polarised across c, the ε₂ of the transitions between bands is already over 1 at 0.3 eV, the lowest energy that is looked at, so no onset is given. A clear window, in which it stays under 1 just above the plasmon, is looked for only where the plasmon lies under 5 eV.", "At 633 nm, by axis, ε is 5.3 + 8.7i across c and 16 + 18i along c. Depending on the polarisation, it reflects 34% across c and 48% along c, a contrast of 14 points.", "Between 0.5 and 5 eV, a small sphere of it in water absorbs with its most prominent peak at 1.53 eV, where its cross-section for each volume is 11 μm² per μm³ and ε is −0.61 + 9.9i for the polarisation that absorbs most. By 5 eV that cross-section has risen further, to 98. The sphere's plasmon needs ε₁ near −3.5 and a small ε₂.", "From 0.66 eV to 0.81 eV the crystal is hyperbolic: ε₁ is negative for one polarisation and positive for another, and in both larger in size than ε₂. The loss matters least at 0.73 eV, where ε is −23 + 15i across c and 12 + 8.0i along c. Its lower end is set by the positive ε₁, and just beyond it ε is 11 + 11i along c. Its upper end is set by the negative ε₁, and just beyond it ε is −15 + 15i across c."]}, "run_times": {"this_property": ["r²SCAN single point with independent-particle optics (10 atoms, 256 k-points, 128-point k-mesh for the optics, 133 bands, k·p interpolation between the k-points): 88 s on 4 vCPUs (AMD EPYC)."]}}